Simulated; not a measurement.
{"formula": "Ba2UZrO6", "space_group": "C2/m", "property": "magnetic ordering temperature, exchange couplings and magnons", "method": {"name": "r²SCAN+U (U = 1 eV on uranium) fit to collinear orders' energies, with a classical Monte Carlo", "program": "The DFT code and UppASD 6.0.2", "known_error": "Our tests had too few crystals with such spins to give its error."}, "notes": ["The couplings are from the energies of collinear orders, with the relaxed crystal held. 18 runs were made, in cells of up to 40 atoms. The k-meshes have 16 to 36 points.", "The Curie–Weiss temperature is much rougher than an ordering temperature, and can have the wrong sign where couplings compete.", "With the same couplings, quantum spins S would have mean-field and Curie–Weiss temperatures (S + 1)/S times as large as these classical ones.", "With a U the couplings and magnons may still be too strong. Classical spins order too low, which can hide that in the temperature.", "The remaining notes are on the crystal's structure and ground state.", "The ground state's moments on uranium are the spins alone, without the orbital moments that spin–orbit coupling brings. The real moments on uranium, and their order, may be quite different, or they may vanish.", "In our tests on UO₂, CeO₂ and CeF₃, the gap in r²SCAN+U was about 1 to 3 eV too narrow (against the measured gaps in Chen and Kaltsoyannis, J. Phys. Chem. C 126, 11426, 2022; Lukens et al., Chemical Science, 2023; and Itoh et al., Journal of Luminescence, 2009).", "With spin–orbit coupling a gap in r²SCAN+U is usually too narrow, so it needn't be nearer the real one than the gap without.", "r²SCAN+U can choose the wrong magnetic order, or give one to a crystal that really has none."], "caution": "Some of these results are doubtful; see the notes after them.", "structure": {"cell": {"a": 10.514, "b": 6.084, "c": 6.154, "beta": 125.23}, "sites": [["Ba", "4i", 0.2481, 0, 0.7424], ["U", "2a", 0, 0, 0], ["Zr", "2d", 0, 0.5, 0.5], ["O", "4i", 0.258, 0, 0.1959], ["O", "8j", 0.0351, 0.2562, 0.2954]], "relaxed_in": "r²SCAN+U (U = 1 eV on uranium)", "starting_structure": "a calculated one from the Alexandria database"}, "values": {"neel_temperature_K": null}, "ground_state": {"method": "r²SCAN+U", "program": "dft", "energy_above_hull_meV_per_atom": 10, "magnetic_order": "antiferromagnetic"}, "notes_on_the_results": {"notes": ["Because of the f moments of U, none of the figures below is given as a value.", "They are fitted to E = −Σ J e·e over pairs of unit vectors, so a positive J favours parallel spins. There are 6 couplings, out to 8.7 Å, which take in those of longer bonds. The fit misses the energies by 0.01 meV per spin, where those energies span 0.75 meV per spin. The spins are U 2.0 μB, by the orders' net moments. Spin–orbit coupling is left out, and the functional describes the f moments of U badly, so what follows may be far from the truth.", "The chief couplings in meV, each with the first atom's number of such neighbours and how their spins lie: U–U +0.07 (2 at 6.08 Å, parallel), +0.03 (4 at 6.08 Å, parallel), −0.02 (4 at 6.12 Å, opposed), −0.22 (2 at 6.15 Å, opposed), −0.03 (2 at 8.59 Å, opposed), −0.03 (4 at 8.65 Å, opposed).", "All of one atom's couplings add up to: U +0.99 meV. In such a sum each counts as positive where it favours this order. In the model, parallel spins lie 0.73 meV per spin above this order, with the structure held.", "In the model this order is stable against every small turn, so no spiral, canting or other order lies lower.", "In a classical Monte Carlo (UppASD) it orders at 3.0 K, against 3.8 K in mean field. The Curie–Weiss temperature is −1.8 K for these classical spins.", "Magnons, by UppASD's linear spin-wave theory without anisotropy: their band is 1.1 meV wide, and long waves travel at 0.64 km/s in the fastest direction and 0.36 in the slowest."]}, "run_times": {"this_property": ["r²SCAN+U single point, 6 runs (20 atoms, spin-polarised): from 69 s to 87 s (both of those: 36 k-points) on 4 vCPUs (Intel Xeon), summing to 7.8 min.", "r²SCAN+U single point, 12 runs (spin-polarised): from 17 s (40 atoms, 16 k-points) to 89 s (40 atoms, 18 k-points) on 16 vCPUs, summing to 8.5 min.", "UppASD, classical Heisenberg Monte Carlo temperature scan with the model's ground state and spin waves (2 spins and 18 couplings per cell, supercells of some thousands of spins): 21 s on 16 vCPUs (AMD EPYC).", "Together these used 2.9 vCPU-hours."]}}